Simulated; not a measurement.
{"formula": "KCeHg2Br8", "space_group": "P-1", "property": "refractive index and optical absorption", "method": {"name": "r²SCAN+rVV10 by independent particles, moved to HSE06's gap, without excitons, local fields, phonons or spin–orbit coupling", "program": "dft", "known_error": "We have no test on magnets, and in our tests on 54 other crystals with direct gaps over 1.2 eV, it missed the refractive index measured below the gap by 3% on average."}, "notes": ["Spin–orbit coupling, which is left out, splits a partly filled f shell, and may change the gap and this spectrum markedly.", "The onsets share the error of HSE06's gap. We have no test on such magnets, and in our tests on 44 magnetic insulators of 3d metals HSE06 missed the measured gap by 0.7 eV on average.", "The remaining notes are on the crystal's structure and ground state.", "r²SCAN leaves the 4f electron of trivalent Ce at the Fermi level, which can make an insulator a metal. A partly filled 4f shell has several states in r²SCAN, and a calculation can end in one that is up to 0.1 eV per atom above the lowest.", "Beside the open 4f shell of trivalent Ce, Eu or Yb, the gap in r²SCAN+rVV10 usually opens at the 4f levels, and was 4 to 8 times too narrow in our tests on five oxides.", "r²SCAN+rVV10 can choose the wrong magnetic order, or give one to a crystal that really has none."], "caution": "Some of these results are doubtful; see the notes after them.", "structure": {"cell": {"a": 6.783, "b": 7.067, "c": 9.705, "alpha": 112.09, "beta": 91.5, "gamma": 104.48}, "sites": [["K", "1a", 0, 0, 0], ["Ce", "1b", 0, 0, 0.5], ["Hg", "2i", 0.4768, 0.2332, 0.8003], ["Br", "2i", 0.0888, 0.7267, 0.2092], ["Br", "2i", 0.1506, 0.7989, 0.6722], ["Br", "2i", 0.4228, 0.2774, 0.5538], ["Br", "2i", 0.4787, 0.2741, 0.0688]], "relaxed_in": "r²SCAN+rVV10", "starting_structure": "a calculated one from the Alexandria database"}, "values": {"refractive_index_at_long_wavelengths": 1.82, "electronic_permittivity": 3.3, "refractive_index_at_589_nm": 1.85, "refractive_index_at_589_nm_by_polarisation": {"at 24° from b": 1.78, "at 25° from a": 1.82, "at 8° from c": 1.94}, "birefringence_at_long_wavelengths": 0.153, "birefringence_at_589_nm": 0.164, "abbe_number": 33, "onset_of_direct_absorption_at_1_per_μm_eV": 5.03, "onset_above_band_gap_eV": 1.91, "onset_of_direct_absorption_at_10_per_μm_eV": 5.42, "direct_absorption_at_589_nm_per_μm": 0, "efficiency_of_an_ideal_solar_cell_0.5_μm_thick_by_direct_absorption_percent": 0.4}, "ground_state": {"method": "r²SCAN+rVV10", "program": "dft", "energy_above_hull_meV_per_atom": 77, "magnetic_order": "ferromagnetic", "kind_of_order_is_decided_in_this_method": false}, "notes_on_the_results": {"notes": ["Every transition is moved up by 2.38 eV, which makes the least direct gap 3.13 eV, as in HSE06. That is also its band gap, to within 0.02 eV.", "The transition across r²SCAN+rVV10's least direct gap, at Γ, is forbidden or nearly so: its Kane energy 2|p|²/m is under 0.01 eV. The first transition at that point whose mean Kane energy is 1 eV or more lies 1.93 eV higher.", "Direct absorption that is under 1 per μm, but can still matter in a thick piece, begins at the least direct gap of 3.13 eV.", "Some polarisation reaches 1 per μm at 3.78 eV, but from 3.90 to 4.99 eV none does, and only at 5.25 eV do they all. The first polarisation lies at 16° from a and the last at 48° from a, 55° apart. In between, the strongest absorption falls back to 0.00 per μm, at 4.45 eV.", "Up to 10 eV, the mean ε₂, smoothed by 0.1 eV, has peaks of 2.4 at 6.3 eV and 5.0 at 8.0 eV.", "Sunlight (AM1.5G) offers 1.3 mA/cm² above the band gap of 3.12 eV, of which a film 500 nm thick on a mirror, with no reflection at its front, absorbs 0.2. With only the radiative loss of a perfect absorber with that gap, a film's efficiency would be 0.4%. That is as uncertain as the absorption near the edge.", "The shift exceeds the gap that it corrects, so the strength of the absorption near the edge is uncertain. Where that absorption is strong, the index is uncertain too, even at long wavelengths. In a magnet one shift for all transitions is crude, and those within an ion's own shell, which colour many such crystals, are missing. Local fields would lower the index and the absorption most for light polarised perpendicular to its layers. In our tests on four layered semiconductors, that index less the one within the layers was 0.2 to 0.6 too high, so a large birefringence may be half the real one, and a small one many times too small or of the wrong sign. If p, d or f levels of Hg form a band edge, spin–orbit coupling mixes them, which can brighten a weak or forbidden transition, though not one that parity forbids, and can shrink the spread between polarisations. r²SCAN+rVV10 misplaces the f levels of Ce, so the transitions from or to them are unreliable.", "A weaker band lies below the main absorption, and the onset at 1 per μm may be either's.", "The remaining notes are on the crystal's structure and ground state.", "The crystal's relaxation moved far from the starting structure.", "The magnetic order is undecided, since the lowest states are too close to rank with confidence."]}, "run_times": {"this_property": ["HSE06 single point with band energies (12 atoms, 18 k-points, bands at 6 k-points, spin-polarised): 17 min on 16 vCPUs (Intel Xeon).", "r²SCAN+rVV10 single point with independent-particle optics, 2 runs (12 atoms, 112 k-points, spin-polarised): 3.4 min (1 k-point for the optics, 33 empty bands) and 26 min (83 empty bands, k·p interpolation between the k-points) on 16 vCPUs (Intel Xeon).", "Together these used 12 vCPU-hours."]}}